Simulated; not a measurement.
{"formula": "Cd2ZnO3", "space_group": "Imm2", "property": "surface energy and band edges", "of": {"face": "(1 1 0)", "termination": "half a plane of O, with Cd at 0.53 Å beneath it as cut"}, "method": {"name": "r²SCAN on a slab", "program": "dft", "known_error": "In our r²SCAN tests on ten faces, ionisation energies were 0.8 eV too low on average and up to 1.7 (MgO and ZnO), and seven faces' affinities 0.4 eV off on average and up to 1.2; the surface energy is untested."}, "notes": ["The cut leaves half of one plane on each side, and a face that ends in a whole plane can have very different values.", "The cut breaks 11.1 Cd–O (2.19 to 2.20 Å) and 3.7 Zn–O (2.00 Å) bonds per nm², for the two new faces together.", "The slab is bare and stoichiometric. A learned potential (PET-OMat) chose its cut and starting positions, from which r²SCAN relaxed it, with its middle held. A reconstruction may have been missed.", "The remaining notes are on the crystal's structure and ground state.", "The gap of an oxide of Zn, Cd, In or tetravalent Sn in r²SCAN is often half the real one."], "caution": "Some of these results are doubtful; see the notes after them.", "structure": {"cell": {"a": 3.42, "b": 10.414, "c": 4.924}, "sites": [["Cd", "4d", 0, 0.3369, 0], ["Zn", "2a", 0, 0, 0.0044], ["O", "2b", 0, 0.5, 0.7157], ["O", "4d", 0, 0.1548, 0.7773]], "relaxed_in": "r²SCAN", "starting_structure": "a calculated one from the Alexandria database", "slab": {"atoms": 84, "thickness_A": 22.7, "surface_cell": {"a": 4.92, "b": 10.96, "gamma": 90.0}}}, "values": {"surface_energy_J_per_m2": 1.24, "ionisation_energy_eV": 5.5, "electron_affinity_eV": 5.28, "gap_at_face_eV": 0.23, "tensile_surface_stress_averaged_over_directions_N_per_m": 1.2, "outer_atoms_move_out_from_slab_middle_A": {"O": -0.31}}, "ground_state": {"method": "r²SCAN", "program": "dft", "energy_above_hull_meV_per_atom": 77, "magnetic_order": "none"}, "notes_on_the_results": {"notes": ["Relaxing forms new Cd–O bonds of 2.15 Å in place of severed ones.", "It moves Cd atoms by up to 1.6 Å, so the values are of a face that has rearranged, and may no longer end as it was cut.", "A calculation of the band edges in HSE06 failed.", "Another cut of this face gives 1.18 J/m², as the mean of its two sides."]}, "run_times": {"this_property": ["The learned potential PET-OMat, first guess at the structure, which DFT may not use (6 atoms): 13 s on 4 vCPUs (Intel Xeon).", "The learned potential PET-OMat, screening and relaxations of candidate slabs, 4 runs (at most 128 atoms): from 30 s (1 face) to 6.1 min (14 faces) on 16 vCPUs, summing to 9.5 min.", "r²SCAN relaxation in a fixed cell (36 atoms, 15 k-points, cell with vacuum, 4 steps): 1.9 min on 4 vCPUs (Intel Xeon 6975P-C).", "r²SCAN relaxation in a fixed cell, 7 runs (cell with vacuum): from 12 s (18 atoms, 35 k-points, 3 steps) to 2.7 min (84 atoms, 12 k-points, 5 steps) on 16 vCPUs (AMD EPYC), summing to 9.0 min.", "r²SCAN single point, 10 runs: from 10 s (6 atoms, 360 k-points) to 2.1 min (24 atoms, 54 k-points, cell with vacuum) on 4 vCPUs, summing to 10 min.", "r²SCAN single point, 11 runs: from 29 s (60 atoms, 6 k-points, cell with vacuum) to 5.2 min (84 atoms, 54 k-points, cell with vacuum) on 16 vCPUs, summing to 19 min.", "r²SCAN single point with band energies, 4 runs (cell with vacuum): from 37 s (24 atoms, 54 k-points, bands at 37 k-points) to 3.9 min (84 atoms, 20 k-points, bands at 17 k-points) on 16 vCPUs (AMD EPYC), summing to 8.3 min.", "r²SCAN single point with band energies (6 atoms, 243 k-points, bands at 1 k-point): 16 s on 4 vCPUs (AMD EPYC).", "HSE06 single point (6 atoms, 243 k-points): 19 s on 16 vCPUs (AMD EPYC).", "HSE06 single point, 3 runs (cell with vacuum): from 2.3 min (18 atoms, 20 k-points) to 36 min (60 atoms, 6 k-points) on 16 vCPUs (AMD EPYC), summing to 54 min.", "HSE06 single point, unfinished (60 atoms, 8 k-points, cell with vacuum): 5.0 h on 16 vCPUs (AMD EPYC).", "Together these used 108 vCPU-hours.", "These runs were for 5 cuts of its faces together."]}}